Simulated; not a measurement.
{"formula": "Tl4Ra3O9", "space_group": "R32", "property": "refractive index and optical absorption", "method": {"name": "r²SCAN by independent particles, moved to HSE06's gap, without excitons, local fields, phonons or spin–orbit coupling", "program": "dft"}, "notes": ["The remaining notes are on the crystal's structure and ground state.", "Nearly all the compounds of Ra from which the hull is built are copies of like elements' compounds, so a missing competing phase is likelier than usual."], "caution": "Some of these results are doubtful; see the notes after them.", "values": {"refractive_index_at_589_nm": null, "onset_of_direct_absorption_at_1_per_μm_eV": null}, "structure": {"cell": {"a": 6.142, "c": 25.575}, "sites": [["Tl", "6c", 0, 0, 0.1598], ["Tl", "6c", 0, 0, 0.2822], ["Ra", "3a", 0, 0, 0], ["Ra", "6c", 0, 0, 0.4196], ["O", "9d", 0.4507, 0, 0], ["O", "18f", 0.0124, 0.5492, 0.4431]], "relaxed_in": "r²SCAN", "starting_structure": "a guess, made by putting other elements into another crystal's structure, with its cell estimated from like compounds, by learned potentials and a fit to DFT's volumes"}, "ground_state": {"method": "r²SCAN", "program": "dft", "energy_above_hull_meV_per_atom": 38, "magnetic_order": "none"}, "notes_on_the_results": {"notes": ["The unshifted direct gap is under 0.15 eV. The dipoles grow as one over that gap, and a shift doesn't shrink them, so the absorption near the edge can be far too high. So none of the figures in these notes is given as a value.", "Optical spectrum by independent particles, in the DFT code with r²SCAN, without excitons, local fields, phonons or spin–orbit coupling. Every transition is moved up by 0.51 eV, which makes the least direct gap 0.59 eV, as in HSE06. That is also its band gap, to within 0.02 eV.", "The transition across r²SCAN's least direct gap, at Γ, is weak: its Kane energy 2|p|²/m is 0.02 eV, as a mean over polarisations (0.03 across c and 0.00 along c). That is summed over the 2 transitions within about 0.03 eV of the lowest. The first one at that point whose mean Kane energy is 1 eV or more lies 0.68 eV higher.", "Averaged over polarisations, absorption reaches 1 per μm (10⁴ cm⁻¹) at 1.27 eV, which is 0.69 eV above the band gap of 0.58 eV, and 10 per μm at 2.15 eV. At 589 nm (2.10 eV) it is 9.7 per μm. Direct absorption that is under 1 per μm, but can still matter in a thick piece, begins at the least direct gap of 0.59 eV.", "Some polarisation reaches 1 per μm at 1.26 eV, and at 1.70 eV all of them do, a spread of 0.44 eV. By axis, it is first reached at 1.26 eV across c and 1.70 eV along c.", "Up to 8 eV, the mean ε₂, smoothed by 0.1 eV, has peaks of 3.3 at 3.7 eV, 3.6 at 5.0 eV and 3.9 at 7.0 eV.", "With the ions held, the mean permittivity is 6.07 in the static limit, for a long-wave index of 2.46 and a birefringence of 0.020. At 589 nm the mean refractive index is 2.57 (2.47 across c and 2.75 along c), with a birefringence of 0.284. That photon's energy lies above the direct gap, so the index there is the real part of a complex one, and can change fast with the wavelength. The mean index doesn't rise from 656 nm to 486, where it is 2.62 and 2.50, so it has no Abbe number.", "Sunlight (AM1.5G) offers 63.0 mA/cm² above the band gap of 0.58 eV, of which a film 500 nm thick on a mirror, with no reflection at its front, absorbs 40.2. With only the radiative loss of a perfect absorber with that gap, the film's efficiency would be 11.3%.", "The shift exceeds the gap that it corrects, so the strength of the absorption near the edge is uncertain. With Tl, spin–orbit coupling could lower the edge by anything from almost nothing to about 1.2 eV, and no value from this spectrum is corrected for that. If p, d or f levels of Tl form a band edge, spin–orbit coupling mixes them, which can brighten a weak or forbidden transition, though not one that parity forbids, and can shrink the spread between polarisations.", "The remaining notes are on the crystal's structure and ground state.", "In r²SCAN, a gap as narrow as this crystal's is often half the real one, or less.", "Spin–orbit coupling takes the ground state's density of states at the Fermi level from 0.00 to 0.08 per eV per atom."], "on_the_method": {"known_error": "Our tests don't cover a spectrum that fails its checks."}}, "run_times": {"this_property": ["HSE06 single point with band energies, 2 runs (16 atoms, 49 k-points): 39 s (bands at 4 k-points) and 58 s (bands at 3 k-points) on 32 vCPUs (Intel Xeon).", "r²SCAN single point with independent-particle optics, 2 runs (16 atoms, 196 k-points): 70 s (1 k-point for the optics, 35 empty bands) and 24 min (71 empty bands, k·p interpolation between the k-points) on 4 vCPUs (Intel Xeon).", "Together these used 2.5 vCPU-hours."]}}